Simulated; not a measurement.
{"material": "amorphous SiO₂/largely crystalline HfO₂ with an oxide layer of 75% Lu and 25% Nb", "family": "dipole layers between amorphous silica and largely crystalline hafnia", "design": {"dopant": "Lu", "codopant": "Nb", "share": 25}, "added_cations_1e14_per_cm2": {"Lu": 5.44, "Nb": 1.81}, "method": "Learned potentials made this structure. NEP89 quenched the two films, and PET-MAD relaxed them, and then, with every mass set to 25 u, melted the middle of the stack at 5000 K, held it at 3200 K for 4.5 ps, cooled it to 1400 K in 9 ps and then to 100 K, and relaxed it. r²SCAN at 500 eV (PAW, Γ point, dipole correction) then relaxed it for up to 12 steps, towards 0.12 eV/Å. Atoms tagged 0 stayed where the potentials put them, and those tagged 2 moved as one body. The undoped stacks' and crystalline oxides' values were calculated beforehand in the DFT code, with the same PAW files. A threshold shift is the vacuum step of a blank, which is the same stack with a layer of HfO₂, less this stack's.", "check_against_measurements": "This method missed its check: for six elements, differences between mean shifts were 0.32 V off, where 0.25 was allowed and predicting no change gives 0.44. That supports a large change's direction, and not its size. The other quantities are unchecked. No measured shift was compared for Lu. No measured shift was compared for Nb.", "limits": "There is no silicon channel, gate metal or fixed charge, and the layer was put at the interface by hand. The potentials have no explicit long-range electrostatics. PET-MAD's energies favour large dipoles more than r²SCAN's do, so it probably exaggerates differences between layers. The slab's free faces can set its gap. The melt's height is fixed by an assumed volume for each oxide, which the added thickness mostly repeats.", "note": "This is one small glass. Its step scatters from glass to glass by 0.6 to 1.2 V, depending on the layer, so only the mean of many is a prediction. A state's shares are as the DFT code divides it among the atoms, and another division would give other shares.", "zero_of_the_shifts": "The blank only adds HfO₂ to HfO₂, which should shift nothing, yet its vacuum step lies 0.26 ± 0.05 V from that of the stack with no layer, for an unknown cause. So the zero of these shifts is unsure by about that much, and those from the blank were mostly more negative than the measured ones. This layer's mean shift is negative from the blank and positive from the stack with no layer, so the calculation doesn't show which way it moves a threshold.", "threshold_shift_of_all_cells_V": {"mean": -0.088, "standard_error": 0.078, "cells": 126, "mean_from_the_stack_with_no_layer": 0.186}, "r2SCAN": {"vacuum_step_hafnia_less_silica_eV": -0.683, "slab_gap_eV": 3.293, "highest_filled_state_shares": {"Si": 0.02, "O": 0.92, "Hf": 0.01, "Lu": 0.05, "Nb": 0.0}, "lowest_empty_state_shares": {"Si": 0.01, "O": 0.32, "Hf": 0.05, "Lu": 0.01, "Nb": 0.61}, "threshold_shift_V": -1.339, "largest_force_left_eV_per_angstrom": 0.104, "dopants": {"Lu": {"effective_coordination_number": 5.06, "oxygen_bond_angstrom": 2.179, "share_of_its_oxygens_on_Si": 0.52, "share_of_its_oxygens_on_Hf": 0.41}, "Nb": {"effective_coordination_number": 4.76, "oxygen_bond_angstrom": 1.936, "share_of_its_oxygens_on_Si": 0.11, "share_of_its_oxygens_on_Hf": 0.67}}, "Si_O_Si_bridges": 40, "oxygens_on_one_Si": 16, "O_O_bonds": 0}, "structure_from_the_learned_potentials": {"cell_angstrom": [10.5, 10.5, 29.0], "elements": "Si O Si O Si O Si Si O O O Si O Si O O O Si O O O O Si O Si O O O O Si O O O O O O Si Si Si Si Si O O O O O Si O O O O O O O O O Si O O O Si Si O O O Si O Si O O Si Si O O Hf Hf O O Hf O Hf O O O O Hf Hf O Hf O Hf O O Hf O O O O O Hf O Hf O O O O Hf O O O O Hf O O Hf O O Hf Hf O O Hf O Hf Hf O Hf O O O Hf O O O Hf O O O O O O Hf Hf O O O O O Lu O Nb O O O Lu O O Lu Lu O O Lu Nb O O Lu", "tags": "0101000011111101111111011001100100101110100001111000001000010100110100101212211221211221122211122111212111112212111122111222121212212212221212221111111111111111111111", "positions_angstrom": [[3.743, 9.258, 7.15], [4.462, 1.976, 11.173], [0.996, 9.025, 6.309], [3.137, 0.781, 15.272], [5.669, 6.847, 7.316], [3.729, 0.395, 7.364], [1.188, 6.043, 5.989], [9.689, 3.949, 5.758], [6.494, 7.121, 12.521], [1.332, 7.309, 10.039], [5.183, 5.189, 13.671], [8.696, 1.349, 9.219], [1.704, 9.837, 10.295], [1.738, 3.654, 10.29], [6.398, 7.084, 8.741], [0.831, 1.319, 16.327], [5.328, 4.478, 16.26], [7.237, 7.478, 16.352], [0.507, 4.466, 9.646], [8.77, 0.097, 10.245], [1.581, 9.913, 17.966], [1.321, 3.281, 11.809], [3.985, 4.706, 6.111], [8.383, 1.496, 12.484], [0.466, 4.272, 12.811], [5.349, 4.508, 5.185], [6.988, 3.467, 7.018], [8.65, 2.687, 10.203], [0.749, 3.895, 14.33], [10.188, 5.199, 8.423], [9.614, 4.097, 7.385], [0.026, 0.113, 12.134], [8.946, 6.193, 8.708], [3.477, 3.138, 6.349], [2.27, 2.299, 9.532], [4.702, 2.614, 8.431], [4.437, 4.508, 14.914], [7.914, 7.819, 12.173], [3.87, 2.658, 9.834], [4.295, 1.884, 7.046], [8.246, 2.976, 11.801], [2.595, 9.152, 6.001], [4.532, 5.652, 7.361], [8.241, 4.316, 5.052], [0.747, 9.041, 7.919], [3.382, 4.222, 10.328], [1.783, 6.989, 11.611], [8.202, 7.719, 10.59], [8.936, 6.967, 13.133], [8.18, 1.117, 6.014], [0.695, 7.567, 5.642], [9.844, 1.242, 8.024], [0.072, 10.287, 5.82], [0.232, 5.026, 5.172], [2.577, 0.274, 12.591], [2.716, 5.594, 5.585], [6.854, 4.629, 5.867], [5.634, 1.477, 6.234], [7.288, 1.22, 8.425], [6.879, 3.59, 12.358], [9.772, 1.103, 6.372], [8.954, 0.13, 11.859], [5.046, 8.304, 6.813], [3.22, 8.6, 8.543], [6.934, 5.372, 10.485], [7.633, 6.517, 9.635], [6.85, 6.189, 6.377], [1.717, 8.659, 9.186], [0.929, 5.877, 7.6], [10.278, 2.436, 5.574], [1.43, 9.895, 11.892], [7.044, 1.832, 6.929], [4.227, 9.98, 18.285], [3.074, 3.04, 21.935], [5.569, 1.242, 18.63], [1.825, 6.531, 23.521], [5.928, 4.786, 23.945], [1.677, 4.756, 20.179], [2.832, 10.046, 19.762], [0.679, 4.782, 23.948], [1.826, 3.034, 23.521], [6.744, 10.02, 18.4], [8.323, 3.033, 21.935], [9.437, 1.312, 20.265], [6.968, 1.308, 20.115], [9.737, 8.282, 22.417], [7.075, 3.034, 23.522], [4.256, 6.64, 18.175], [2.836, 3.043, 19.772], [0.681, 8.282, 23.942], [4.488, 8.286, 22.417], [5.602, 10.035, 22.132], [4.233, 4.789, 20.115], [5.458, 4.532, 18.275], [4.19, 2.92, 18.28], [0.68, 1.284, 23.944], [8.322, 6.537, 21.935], [1.629, 6.355, 18.195], [1.59, 3.405, 17.939], [5.561, 8.377, 18.679], [3.122, 4.787, 23.893], [8.137, 6.58, 19.794], [0.351, 6.53, 22.132], [6.951, 4.926, 19.684], [4.214, 8.256, 20.267], [0.857, 8.03, 16.352], [8.17, 10.061, 19.847], [9.493, 8.257, 20.255], [0.353, 3.034, 22.131], [3.072, 10.033, 21.934], [9.6, 6.491, 18.332], [9.738, 4.782, 22.418], [1.753, 1.309, 19.819], [9.496, 3.196, 18.348], [4.04, 1.42, 13.077], [9.552, 9.954, 18.353], [8.372, 1.287, 23.893], [1.824, 10.032, 23.518], [0.222, 8.274, 18.476], [1.704, 8.279, 19.897], [4.232, 1.248, 20.262], [9.738, 1.284, 22.417], [5.93, 1.284, 23.947], [7.074, 6.535, 23.52], [8.087, 3.052, 19.799], [3.122, 8.284, 23.892], [2.917, 6.493, 19.832], [3.122, 1.286, 23.886], [6.937, 8.227, 20.153], [8.369, 4.785, 23.89], [4.488, 4.785, 22.418], [9.431, 4.82, 20.332], [8.373, 8.285, 23.893], [8.322, 10.036, 21.936], [0.252, 4.796, 18.744], [5.602, 3.034, 22.133], [3.073, 6.534, 21.935], [5.931, 8.287, 23.944], [5.58, 0.947, 16.507], [0.349, 10.033, 22.131], [3.869, 3.043, 14.326], [4.49, 1.284, 22.416], [7.076, 10.034, 23.522], [5.601, 6.536, 22.13], [5.287, 0.07, 13.832], [3.013, 5.152, 15.438], [9.347, 4.061, 12.479], [5.837, 8.447, 16.247], [7.432, 5.375, 13.567], [3.351, 6.76, 11.656], [4.865, 10.094, 15.591], [3.279, 8.875, 15.758], [6.71, 2.932, 18.238], [0.927, 5.775, 12.31], [0.172, 1.344, 18.398], [6.979, 6.982, 17.925], [8.223, 9.375, 12.601], [2.016, 3.0, 15.751], [2.8, 6.925, 16.521], [1.326, 8.344, 12.454], [8.478, 8.449, 16.081], [9.924, 8.108, 14.701], [1.642, 10.112, 15.952], [0.492, 9.872, 14.581], [7.382, 6.175, 15.456], [5.069, 5.616, 11.568]]}, "structure_after_r2SCAN": {"cell_angstrom": [10.5, 10.5, 29.0], "elements": "Si O Si O Si O Si Si O O O Si O Si O O O Si O O O O Si O Si O O O O Si O O O O O O Si Si Si Si Si O O O O O Si O O O O O O O O O Si O O O Si Si O O O Si O Si O O Si Si O O Hf Hf O O Hf O Hf O O O O Hf Hf O Hf O Hf O O Hf O O O O O Hf O Hf O O O O Hf O O O O Hf O O Hf O O Hf Hf O O Hf O Hf Hf O Hf O O O Hf O O O Hf O O O O O O Hf Hf O O O O O Lu O Nb O O O Lu O O Lu Lu O O Lu Nb O O Lu", "tags": "0101000011111101111111011001100100101110100001111000001000010100110100101212211221211221122211122111212111112212111122111222121212212212221212221111111111111111111111", "positions_angstrom": [[3.743, 9.258, 7.15], [4.541, 2.107, 11.088], [0.996, 9.025, 6.309], [3.356, 0.998, 15.006], [5.669, 6.847, 7.316], [3.729, 0.395, 7.364], [1.188, 6.043, 5.989], [9.689, 3.949, 5.758], [6.466, 7.666, 12.312], [1.213, 7.384, 10.011], [5.236, 5.464, 13.27], [8.701, 1.387, 9.206], [1.812, 9.902, 10.217], [1.768, 3.759, 10.279], [6.398, 7.084, 8.741], [1.044, 1.512, 15.983], [5.406, 4.745, 15.888], [7.363, 7.518, 15.984], [0.488, 4.519, 9.666], [8.795, 0.171, 10.255], [1.761, 10.075, 17.578], [1.426, 3.481, 11.83], [3.985, 4.706, 6.111], [8.562, 1.609, 12.519], [0.492, 4.424, 12.793], [5.349, 4.508, 5.185], [6.988, 3.467, 7.018], [8.686, 2.74, 10.154], [0.739, 4.066, 14.311], [10.188, 5.199, 8.423], [9.614, 4.097, 7.385], [0.248, 0.508, 11.904], [8.946, 6.193, 8.708], [3.477, 3.138, 6.349], [2.274, 2.376, 9.562], [4.702, 2.614, 8.431], [4.537, 4.753, 14.539], [7.982, 8.094, 11.99], [3.874, 2.779, 9.809], [4.295, 1.884, 7.046], [8.333, 3.022, 11.762], [2.595, 9.152, 6.001], [4.532, 5.652, 7.361], [8.241, 4.316, 5.052], [0.747, 9.041, 7.919], [3.372, 4.368, 10.2], [1.647, 7.179, 11.59], [8.241, 8.024, 10.387], [8.951, 7.075, 12.798], [8.18, 1.117, 6.014], [0.695, 7.567, 5.642], [9.844, 1.242, 8.024], [0.072, 10.287, 5.82], [0.232, 5.026, 5.172], [2.779, 0.301, 12.477], [2.716, 5.594, 5.585], [6.854, 4.629, 5.867], [5.634, 1.477, 6.234], [7.288, 1.22, 8.425], [6.947, 3.548, 12.301], [9.772, 1.103, 6.372], [9.172, 0.317, 11.823], [5.046, 8.304, 6.813], [3.22, 8.6, 8.543], [7.122, 5.649, 10.706], [7.718, 6.679, 9.638], [6.85, 6.189, 6.377], [1.716, 8.694, 9.171], [0.929, 5.877, 7.6], [10.278, 2.436, 5.574], [1.54, 10.083, 11.796], [7.044, 1.832, 6.929], [4.404, 10.131, 17.787], [3.276, 3.212, 21.521], [5.779, 1.451, 18.209], [2.027, 6.704, 23.107], [6.131, 4.958, 23.531], [1.868, 4.947, 19.784], [3.045, 10.224, 19.34], [0.881, 4.955, 23.534], [2.028, 3.206, 23.107], [6.908, 10.183, 18.02], [8.526, 3.206, 21.521], [9.636, 1.476, 19.867], [7.177, 1.495, 19.686], [9.939, 8.454, 22.003], [7.278, 3.207, 23.108], [4.391, 6.842, 17.782], [3.037, 3.228, 19.37], [0.883, 8.455, 23.528], [4.69, 8.458, 22.003], [5.805, 10.208, 21.718], [4.431, 4.977, 19.702], [5.662, 4.759, 17.902], [4.392, 3.116, 17.878], [0.883, 1.457, 23.53], [8.525, 6.709, 21.521], [1.778, 6.549, 17.796], [1.802, 3.581, 17.603], [5.746, 8.526, 18.278], [3.324, 4.96, 23.479], [8.324, 6.729, 19.399], [0.554, 6.703, 21.718], [7.141, 5.071, 19.36], [4.414, 8.462, 19.854], [1.014, 8.237, 15.943], [8.356, 10.229, 19.435], [9.693, 8.422, 19.842], [0.556, 3.207, 21.717], [3.274, 10.206, 21.52], [9.759, 6.656, 17.926], [9.94, 4.954, 22.004], [1.968, 1.481, 19.415], [9.695, 3.373, 17.947], [4.21, 1.527, 12.974], [9.728, 10.122, 17.941], [8.575, 1.46, 23.479], [2.026, 10.205, 23.104], [0.394, 8.436, 18.084], [1.9, 8.458, 19.492], [4.443, 1.392, 19.833], [9.94, 1.457, 22.003], [6.132, 1.456, 23.533], [7.276, 6.707, 23.106], [8.282, 3.233, 19.39], [3.325, 8.457, 23.478], [3.081, 6.68, 19.428], [3.324, 1.458, 23.472], [7.145, 8.375, 19.722], [8.572, 4.958, 23.476], [4.69, 4.958, 22.004], [9.638, 4.993, 19.925], [8.575, 8.457, 23.479], [8.524, 10.208, 21.522], [0.437, 4.978, 18.347], [5.804, 3.207, 21.719], [3.275, 6.707, 21.521], [6.133, 8.459, 23.53], [5.809, 1.157, 16.13], [0.552, 10.206, 21.717], [4.039, 3.259, 14.034], [4.692, 1.457, 22.002], [7.278, 10.207, 23.108], [5.804, 6.709, 21.716], [5.491, 0.161, 13.596], [3.101, 5.397, 14.988], [9.409, 4.183, 12.352], [5.991, 8.535, 15.929], [7.491, 5.477, 13.125], [3.223, 7.12, 11.635], [5.059, 10.227, 15.357], [3.414, 9.065, 15.309], [6.907, 3.149, 17.827], [0.904, 5.963, 12.363], [0.355, 1.512, 18.028], [7.076, 6.984, 17.548], [8.586, 9.508, 12.589], [2.243, 3.176, 15.507], [2.957, 7.134, 16.119], [1.16, 8.558, 12.368], [8.626, 8.472, 15.788], [10.036, 8.298, 14.306], [1.791, 10.284, 15.588], [0.528, 10.141, 14.307], [7.456, 6.258, 15.039], [5.061, 6.297, 11.372]]}, "run_times": ["melt and quench of 2 cells with the learned potential PET-MAD, 64 runs (166 atoms): 3,004 to 6,030 s each on 4 vCPUs (AMD EPYC).", "r²SCAN relaxation, 127 runs (166 atoms): 113 to 1,209 s each on 16 vCPUs (AMD EPYC, Intel Xeon).", "HSE06 single point, 4 runs (166 atoms): 428 to 587 s each on 16 vCPUs (AMD EPYC)."]}